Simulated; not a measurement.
{"formula": "Sc2CoNi", "space_group": "P4/mmm", "property": "magnetic ground state among collinear orders", "method": {"name": "r²SCAN", "program": "dft", "known_error": "On metals of V to Ni other than oxides and halides in our tests, it told rightly whether a magnet has a net moment or is an antiferromagnet in 82 of 96, made strong magnets' net moments 14% too large on average, and gave moments to 13 of 22 that have no magnetic order. Its competing phases and elements may have used one too. Put on one zero, their energies agreed within 0.13 meV per atom in nine of ten, but about one magnetic run in fifty ended in another state."}, "notes": ["The moments are spins alone, and a site's is that within a sphere whose radius is about 0.4 of its atom's shortest bond.", "The polarisation is averaged over about 0.1 eV.", "Moments that are too large can reverse the polarisation's sign, as they do in iron.", "In our tests r²SCAN made most magnetic metals' net moments too large, a few by over half. A weak moment can be several times too large, and even a large one may not be real."], "caution": "Some of these results are doubtful; see the notes after them.", "structure": {"cell": {"a": 3.158, "c": 6.25}, "sites": [["Sc", "2g", 0, 0, 0.2473], ["Co", "1c", 0.5, 0.5, 0], ["Ni", "1d", 0.5, 0.5, 0.5]], "relaxed_in": "r²SCAN", "starting_structure": "a calculated one from the Alexandria database"}, "values": {"magnetic_order": "ferromagnetic", "kind_of_order_is_decided_in_this_method": true, "net_moment_μB_per_formula_unit": 0.66, "magnetisation_T": 0.12, "site_moments_μB": {"Sc": -0.19, "Co": 1.28, "Ni": 0.23}, "spin_polarisation_at_fermi_level_percent": 33, "list_of_orders": [{"order": "parallel spins", "energy_meV_per_magnetic_atom": 0}, {"order": "spins opposed in none of the Co–Co pairs at 3.16 Å, none at 4.47 Å and half at 6.25 Å", "energy_meV_per_magnetic_atom": 36}, {"order": "spins opposed in half of the Co–Co pairs at 3.16 Å, all at 4.47 Å and none at 6.25 Å", "energy_meV_per_magnetic_atom": 77}, {"order": "spins opposed in none of the Co–Co pairs at 3.16 Å, none at 4.47 Å and all at 6.25 Å", "energy_meV_per_magnetic_atom": 84}, {"order": "spins opposed in all of the Co–Co pairs at 3.16 Å, none at 4.47 Å and none at 6.25 Å", "energy_meV_per_magnetic_atom": 170}]}, "ground_state": {"method": "r²SCAN", "program": "dft", "energy_above_hull_meV_per_atom": 0}, "notes_on_the_results": {"notes": ["By their coarse meshes of k-points, the list's energies can be several meV off.", "This is the lowest state found from nine collinear starts. The list's distances and energies, per Co, are from rougher runs with fewer k-points, on the structure relaxed from parallel spins. With the two compared states relaxed and with the full k-points, the best other state of short period lies 71 meV per Co higher. An order that turns over less often, as with two layers up and two down, lies closer to parallel spins, at +35 meV per Co with the full k-points, but isn't counted as the best other state. The list leaves out further states, from +151 up."]}}